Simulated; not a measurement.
{"formula": "Sc6RuZn5", "space_group": "Cmmm", "property": "electric field gradients and quadrupole couplings", "method": {"name": "r²SCAN", "program": "dft", "known_error": "In our tests on 74 crystals, 83 quadrupole couplings of various elements lay typically 10% from the measured ones, and within 25% four times in five, though small ones can be far off."}, "notes": ["The gradients are for atoms at rest. Vzz is the tensor's principal value of largest size. A coupling is the size of eQVzz/h, for the isotope's tabulated quadrupole moment Q (Stone, IAEA, INDC(NDS)-0833, 2021). A site's number counts its element's sites in the structure's order."], "caution": "Some of these results are doubtful; see the notes after them.", "structure": {"cell": {"a": 4.659, "b": 13.97, "c": 6.663}, "sites": [["Sc", "4k", 0, 0, 0.2404], ["Sc", "8n", 0, 0.3375, 0.2435], ["Ru", "2b", 0.5, 0, 0], ["Zn", "2c", 0.5, 0, 0.5], ["Zn", "4i", 0, 0.167, 0], ["Zn", "4j", 0, 0.1677, 0.5]], "relaxed_in": "r²SCAN", "starting_structure": "a calculated one from the Alexandria database"}, "values": {"sites": {"Sc1": {"Vzz_1e21_V_per_m2": 1.4, "asymmetry": 0.75, "Vzz_axis": "along b", "isotope": "45Sc", "quadrupole_coupling_size_MHz": 7.43, "highest_NQR_line_MHz": 1.5}, "Sc2": {"Vzz_1e21_V_per_m2": -1.18, "asymmetry": 0.36, "Vzz_axis": "along its bonds to Ru and Zn", "isotope": "45Sc", "quadrupole_coupling_size_MHz": 6.3, "highest_NQR_line_MHz": 1.33}, "Ru": {"Vzz_1e21_V_per_m2": null}, "Zn1": {"Vzz_1e21_V_per_m2": 0.73, "asymmetry": 0.9, "isotope": "67Zn", "quadrupole_coupling_size_MHz": 2.16, "highest_NQR_line_MHz": 0.58}, "Zn2": {"Vzz_1e21_V_per_m2": 0.29, "asymmetry": 0.94, "isotope": "67Zn", "quadrupole_coupling_size_MHz": 0.85, "highest_NQR_line_MHz": 0.227}, "Zn3": {"Vzz_1e21_V_per_m2": -0.35, "asymmetry": 0.31, "isotope": "67Zn", "quadrupole_coupling_size_MHz": 1.02, "highest_NQR_line_MHz": 0.301}}}, "ground_state": {"method": "r²SCAN", "program": "dft", "energy_above_hull_meV_per_atom": 0, "magnetic_order": "none"}, "notes_on_the_results": {"notes": ["In 10²¹ V/m², Vzz comes out as −0.2 (asymmetry 0.47) at Ru. That isn't given as a value, since it changes much with the k-points.", "At Zn1, Zn2 and Zn3, a coarser mesh of k-points may change the gradient by up to a quarter, or by 0.04 × 10²¹ V/m² where it is small.", "Where the asymmetry is near 1, Vzz's sign and axis say little."]}, "run_times": {"this_property": ["r²SCAN single point with electric field gradients, 2 runs (12 atoms): 14 s (432 k-points) and 23 s (900 k-points) on 16 vCPUs (AMD EPYC)."]}}